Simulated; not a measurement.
{"formula": "CaMn4Ge6", "space_group": "I-42m", "property": "Bader charges", "method": {"name": "r²SCAN, with Bader's analysis of the density", "program": "our DFT code", "known_error": "In our tests on over 100 crystals, our DFT code's and VASP's mean charges of an element differed by 0.01 e in the median, and by about 0.3 e at most, in perchlorates, where our DFT code's match a calculation with all the electrons."}, "notes": ["A Bader charge is not an oxidation state: in a salt it's usually smaller, and in an alloy it also counts how the atoms share the space.", "Our own script averages the atoms' charges, and gives any maximum of the density on a bond between two like atoms of a non-metal or metalloid to those atoms.", "Electrons between the atoms, as in an electride, count as an atom's unless the density has a maximum there.", "The remaining notes are on the crystal's structure and ground state.", "r²SCAN can give a metal moments that are too large, or that the real one lacks, and can choose the wrong order."], "caution": "The crystal's structure or ground state is in some doubt; see the notes after the results.", "values": {"mean_charges_e": {"Ca": 1.4, "Mn": 0.33, "Ge": -0.45}, "mean_basin_volumes_Å3": {"Ca": 13.8, "Mn": 12.6, "Ge": 21.4}}, "structure": {"cell": {"a": 6.547, "c": 8.972}, "sites": [["Ca", "2a", 0, 0, 0], ["Mn", "8i", 0.1588, 0.1588, 0.4145], ["Ge", "4c", 0, 0.5, 0], ["Ge", "8i", 0.198, 0.198, 0.6938]], "relaxed_in": "r²SCAN", "starting_structure": "a calculated one from the Open Quantum Materials Database"}, "ground_state": {"method": "r²SCAN", "program": "our DFT code", "energy_above_hull_meV_per_atom": 211, "magnetic_order": "antiferromagnetic"}, "notes_on_the_results": {"notes": ["The remaining notes are on the crystal's structure and ground state.", "In its magnetic order, a distortion strains the crystal by up to 0.7% and shifts atoms by up to 0.09 Å, which is averaged out in the structure that is given."]}, "run_times": {"this_property": ["Our DFT code, r²SCAN single point with Bader charges (22 atoms, 256 k-points, spin-polarised): 2.4 min on 16 vCPUs (Intel Xeon)."]}}